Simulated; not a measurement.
{"conductor": "Pt (fcc)", "space_group": "Fm-3m (225)", "shape": "a free-standing wire along [110]", "atoms_in_the_bare_cut's_repeat": "Pt43", "nominal_diameter_nm_at_PBEsol's_lattice": 1.72, "series": ["The wires of Pt (fcc) along [110]"], "about": "The ballistic conductance counts the channels that are open along the current, with the atoms at rest. It's the most that this perfect periodic structure could pass, with ideal contacts, and isn't a resistivity: a real line conducts far less once it's longer than a mean free path, and roughness can scatter its surface's states most.", "method": "Plane-wave PAW DFT in VASP, in PBEsol, r²SCAN, RPBE and PBEsol+SOC, at 450 eV, with the datasets Pt, about 11 Å of vacuum and no dipole correction. The structure is PBEsol's, and in r²SCAN and RPBE it's scaled evenly to that method's own bulk volume, without being relaxed again. PBEsol+SOC adds spin–orbit coupling to PBEsol's converged potential, without further self-consistency. The self-consistent run, which gives the work function, has a Gaussian smearing of 0.06 eV, and k-points that span 60 Å or more. In its fixed potential we took the bands and their slopes at 69 k-points in PBEsol, on a mesh that is 3 times as fine near the Fermi level. Our own script then continued each level linearly across its cell of that mesh, found the chemical potential at 300 K, and averaged the number of open channels over the electrons' energies. The bulk's values are calculated likewise, along the same direction. The nominal diameter and cross-section are those of a cylinder that holds the conductor's atoms at the bulk's mean volume for an atom. The excess energy is at 0 K, over as much of the bulk crystal as its atoms make. 1 fΩ m² is 10⁻¹⁵ Ω m², and one quantum is 77.5 µS.", "structure_found_by": "Of the round cuts of about this diameter through the crystal, we took the one that breaks the fewest bonds for its girth, by a count of bonds and not by DFT. It keeps PBEsol's bulk lattice along its axis, in the shortest repeat. PBEsol relaxed all its atoms, both as cut and from a shaken start with no symmetry. The shaken one ended no lower, to within 12 meV, so PBEsol then relaxed the other. Longer repeats and other packings weren't searched, so it needn't be the lowest form, and a real wire might reconstruct or break up. PBEsol's relaxation has 0.1 eV of smearing, and k-points that span 40 Å or more. With those it also tried a start with parallel moments and one with mixed signs. No moment of 0.1 μB stayed that lowers the cell by 3 meV, so the final runs start with no spin.", "tests": "Our sums gave free electrons' exact conductance within 1% in one, two and three dimensions, but they can miscount at a node or a small gap, usually upwards, unless the mesh there is very fine. Several metals' bulk conductances are within about 1% of those that a second code, our DFT code, gave by another method, and CoSi's and CuAl2's within 3%. A finer mesh moved most tested bulks' by at most about 1%. In six wires, of Cu, Ru, Mo, NiAl, CoSi and NbAs, a cutoff of 600 eV, 5 Å more vacuum or denser k-points in the self-consistent run moved r²SCAN's conductance by at most 1.3%, its excess energy by 0.2% and its work function by 0.09 eV (2%). Two other settings matter more. ", "lab_check": "The conductance hasn't been checked against measurements. The work functions missed our check, on 24 clean faces of ten elements, in films of 1.5 nm or more, against Derry, Kern and Worth's recommended values (as arXiv:1902.07811 quotes them). On average r²SCAN's were 0.28 eV (5.9%) off, PBEsol's 0.20 eV (4.2%) and RPBE's 0.41 eV (8.7%), mostly too low, where our mark was 5%. Their changes between faces were 38 to 43% off, against a mark of 35%, though about 89% had the right sign.", "results": {"PBEsol": {"ballistic_conductance_along": {"[110]": {"in_quanta_of_2e2_over_h": 42.6, "per_area_of_the_cross_section_per_fOhm_m2": 1.41, "the_bulk's_per_fOhm_m2": 2.14, "over_the_bulk's": 0.662, "quanta_with_the_chemical_potential_shifted_by_eV": {"-0.2": 41.0, "-0.1": 42.6, "+0.1": 39.0, "+0.2": 35.2}, "conductivity_over_the_bulk's_if_all_states_had_one_lifetime": 0.463}}, "density_of_states_at_the_chemical_potential_per_eV_and_atom_of_the_conductor": 1.87, "the_bulk's_density_of_states": 2.0, "work_function_eV": 5.64, "excess_energy_eV_per_atom": 0.453, "excess_energy_per_nominal_surface_J_m2": 2.08}, "r²SCAN": {"lengths_scaled_by": 1.0068, "ballistic_conductance_along": {"[110]": {"in_quanta_of_2e2_over_h": 40.5, "per_area_of_the_cross_section_per_fOhm_m2": 1.33, "the_bulk's_per_fOhm_m2": 2.03, "over_the_bulk's": 0.653, "quanta_with_the_chemical_potential_shifted_by_eV": {"-0.2": 39.9, "-0.1": 40.7, "+0.1": 37.1, "+0.2": 34.1}, "conductivity_over_the_bulk's_if_all_states_had_one_lifetime": 0.464}}, "density_of_states_at_the_chemical_potential_per_eV_and_atom_of_the_conductor": 1.76, "the_bulk's_density_of_states": 1.97, "work_function_eV": 5.58, "excess_energy_eV_per_atom": 0.416, "excess_energy_per_nominal_surface_J_m2": 1.89}, "RPBE": {"lengths_scaled_by": 1.0189, "ballistic_conductance_along": {"[110]": {"in_quanta_of_2e2_over_h": 41.3, "per_area_of_the_cross_section_per_fOhm_m2": 1.32, "the_bulk's_per_fOhm_m2": 2.01, "over_the_bulk's": 0.657, "quanta_with_the_chemical_potential_shifted_by_eV": {"-0.2": 41.3, "-0.1": 41.8, "+0.1": 37.5, "+0.2": 33.0}, "conductivity_over_the_bulk's_if_all_states_had_one_lifetime": 0.458}}, "density_of_states_at_the_chemical_potential_per_eV_and_atom_of_the_conductor": 2.04, "the_bulk's_density_of_states": 2.21, "work_function_eV": 5.39, "excess_energy_eV_per_atom": 0.326, "excess_energy_per_nominal_surface_J_m2": 1.44}, "PBEsol+SOC": {"ballistic_conductance_along": {"[110]": {"in_quanta_of_2e2_over_h": 36.7, "per_area_of_the_cross_section_per_fOhm_m2": 1.22, "the_bulk's_per_fOhm_m2": 1.76, "over_the_bulk's": 0.692, "quanta_with_the_chemical_potential_shifted_by_eV": {"-0.2": 35.2, "-0.1": 37.2, "+0.1": 33.4, "+0.2": 30.7}, "conductivity_over_the_bulk's_if_all_states_had_one_lifetime": 0.44}}, "density_of_states_at_the_chemical_potential_per_eV_and_atom_of_the_conductor": 1.84, "the_bulk's_density_of_states": 1.74}}, "agreement_on_the_conductance_per_area": {"[110]": {"range_across_methods_as_percent_of_their_mean": 15, "it_is": "below the bulk's in every method"}}, "inside_the_wire": {"about": "In PBEsol. The shares of the conductance along [110] weigh each state by its projections on the atoms' spheres, which favour d orbitals.", "a_bond_joins_atoms_of_the_ideal_cut_within_A": 3.32, "percent_of_the_bulk's_bonds_lost": 14, "mean_change_in_a_bond's_length_percent": -0.7, "widest_distance_across_between_nuclei_A": 16.1, "percent_of_atoms_that_lost_a_bond": 47, "percent_of_the_conductance_on_those": 41}, "structure_in_PBEsol": {"repeat_A": [[2.7698, 0.0, 0.0]], "currents'_directions": {"[110]": [1.0, 0.0, 0.0]}, "atoms_A": [["Pt", 0.0, 6.9, 11.951], ["Pt", 1.385, 7.669, 14.205], ["Pt", 1.385, 9.282, 11.925], ["Pt", 1.385, 4.518, 11.977], ["Pt", 1.385, 6.131, 9.697], ["Pt", 0.0, 5.294, 14.222], ["Pt", 0.0, 8.506, 9.681], ["Pt", 0.0, 10.016, 14.155], ["Pt", 0.0, 3.784, 9.747], ["Pt", 1.385, 6.111, 16.494], ["Pt", 1.385, 7.689, 7.408], ["Pt", 1.385, 10.92, 9.694], ["Pt", 1.385, 2.88, 14.209], ["Pt", 0.0, 8.418, 16.483], ["Pt", 0.0, 11.679, 11.872], ["Pt", 0.0, 2.121, 12.03], ["Pt", 0.0, 5.382, 7.419], ["Pt", 0.0, 3.754, 16.4], ["Pt", 0.0, 10.046, 7.502], ["Pt", 1.385, 12.341, 14.096], ["Pt", 1.385, 10.735, 16.367], ["Pt", 1.385, 1.459, 9.806], ["Pt", 1.385, 3.065, 7.536], ["Pt", 0.0, 13.376, 9.597], ["Pt", 0.0, 0.424, 14.306], ["Pt", 0.0, 6.838, 18.842], ["Pt", 0.0, 6.962, 5.061], ["Pt", 1.385, 9.137, 18.785], ["Pt", 1.385, 14.088, 11.783], ["Pt", 1.385, 4.544, 18.763], ["Pt", 1.385, 12.537, 7.46], ["Pt", 1.385, 9.256, 5.14], ["Pt", 1.385, -0.288, 12.119], ["Pt", 1.385, 4.663, 5.118], ["Pt", 1.385, 1.263, 16.442], ["Pt", 0.0, 13.099, 16.335], ["Pt", 0.0, 0.701, 7.567], ["Pt", 0.0, 11.447, 18.529], ["Pt", 0.0, 2.239, 18.542], ["Pt", 0.0, 11.561, 5.36], ["Pt", 0.0, 2.353, 5.374], ["Pt", 0.0, 14.617, 14.047], ["Pt", 0.0, -0.817, 9.856]]}, "run_times": ["PBEsol relaxation of a bulk crystal, in VASP, 2 runs (1 atoms): 8 to 11 s each on 16 vCPUs (AMD EPYC).", "PBEsol bands of a bulk crystal, in VASP (1 atoms): 111 s on 16 vCPUs (AMD EPYC).", "r²SCAN relaxation of a bulk crystal, in VASP, 2 runs (1 atoms): 14 to 28 s each on 16 vCPUs (AMD EPYC).", "r²SCAN bands of a bulk crystal, in VASP (1 atoms): 319 s on 16 vCPUs (AMD EPYC).", "RPBE relaxation of a bulk crystal, in VASP, 2 runs (1 atoms): 6 to 22 s each on 16 vCPUs (AMD EPYC).", "RPBE bands of a bulk crystal, in VASP (1 atoms): 39 s on 16 vCPUs (AMD EPYC).", "PBEsol bands with spin–orbit coupling of a bulk crystal, in VASP (1 atoms): 564 s on 16 vCPUs (AMD EPYC).", "PBEsol relaxation of a wire, in VASP, 3 runs (43 atoms): 1,134 to 8,556 s each on 32 vCPUs (AMD EPYC, Intel Xeon).", "PBEsol single point of a wire, in VASP, 2 runs (43 atoms): 1,489 to 1,791 s each on 32 vCPUs (AMD EPYC).", "PBEsol bands of a wire, in VASP (43 atoms): 4,117 s on 32 vCPUs (AMD EPYC).", "PBEsol single point of a bulk crystal, in VASP (1 atoms): 15 s on 16 vCPUs (Intel Xeon).", "r²SCAN bands of a wire, in VASP (43 atoms): 8,054 s on 32 vCPUs (AMD EPYC).", "r²SCAN single point of a bulk crystal, in VASP (1 atoms): 51 s on 16 vCPUs (AMD EPYC).", "RPBE bands of a wire, in VASP (43 atoms): 5,484 s on 32 vCPUs (AMD EPYC).", "RPBE single point of a bulk crystal, in VASP (1 atoms): 38 s on 16 vCPUs (AMD EPYC).", "PBEsol bands with spin–orbit coupling of a wire, in VASP (43 atoms): 17,727 s on 32 vCPUs (AMD EPYC)."]}